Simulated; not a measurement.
{"material": "amorphous Sc₀.₉Hf₀.₁O₁.₅₅ on Si", "family": "amorphous insulators on silicon, germanium and other cubic channels", "design": {"channel": "Si", "host": "Sc", "guest": "Hf", "share": 0.1, "nitrogen": 0}, "what": "one periodic stack of amorphous Sc₀.₉Hf₀.₁O₁.₅₅ and Si(001), with two interfaces", "formula": "Hf5Sc42O89Si88", "method": "A stack is periodic, with two abrupt interfaces on Si(001), and has no native oxide, interlayer, hydrogen or fixed charge. The insulator has just enough extra anions to take the electrons of the faces' cut bonds. The insulator was melted and quenched between the faces by the learned potential PET-MAD, with every mass set to 25 u, under restraints that keep the channel whole, its back bonds free of anions, the anions apart and the film unpolarised. Then r²SCAN relaxed it for up to about eight steps at one k-point, with the channel's inner planes held, and lined up the two sides by the potentials at their atoms. The insulator's edges are medians over 6 cells of the glass alone, which PET-MAD quenched and r²SCAN relaxed. They are from PBE0 with 1/ε∞ of exact exchange, in one snapshot of PET-MAD's zero-point and 300 K vibrations. The channel's edges are HSE06's at r²SCAN's lattice, with the valence edge raised as spin–orbit coupling raises r²SCAN's. The code is our DFT code, but for the channel's lattice and spin–orbit shift and the glass's ε∞, which are VASP's.", "check_against_measurements": {"summary": "This method failed its check, against internal photoemission from one group on 12 channels and photoemission from seven groups on silicon. Between channels, a change in the insulator's conduction edge over the channel's valence edge was 0.68 eV off (root mean square), where 0.5 was allowed and predicting no change gives 0.70. A change of insulator was 0.69 eV off for electrons, against 0.64, and 0.87 for holes, against 0.92. Without silica, both were about twice as far off as predicting no change. Against internal photoemission, the conduction edges of insulators other than silica lay 0.5 eV too low on silicon, on average, and 0.5 eV too high on germanium. Barriers for holes were 0.7 eV too high on average, and Al₂O₃'s and HfO₂'s on silicon 0.9 to 2.3 eV too high. Nine of the alloy channels weren't compared, SiGe among them. The channel's gap, which the barrier for electrons subtracts, is unchecked, as are the density, the permittivity and the bonds.", "properties": {}}, "caveats": ["The potential feels no long-range field, and it sets where the ions near the interface end up, and so the interface's dipole. Melting eight pairs again in r²SCAN moved their mean barriers by up to 0.7 eV, and the standard errors leave that out.", "A stack has a gap if r²SCAN gives it over 0.3 eV at its one k-point. The others are averaged in, and the mean is unsound if they are the majority.", "By our own rule, a cell is partly crystallised if its cations' strongest Bragg peak is over half a perfect crystal's. Glassy ones have 0.15 to 0.4 of it, and some lie between.", "The hybrid's gaps of these glasses can miss those of real films by about 2 eV either way. Silica's is 9.9 eV against a measured 8.9 (Afanas'ev and Stesmans, 2000)."], "against_photoemission": "This very pair wasn't compared. In the check's Sc₂O₃ on Si, the insulator's conduction edge over the channel's valence edge is 0.33 eV below one group's measured value, and the barrier for holes is 0.51 eV above what follows from that group's gap of the insulator. This design may miss by another amount.", "this_stack": {"electron_barrier_ev": 1.497, "hole_barrier_ev": 3.233, "r2scan_gap_at_one_k_point_ev": 1.21}, "mean_of_all_stacks": {"electron_barrier_ev": 1.532, "hole_barrier_ev": 3.198, "percent_with_a_gap": 100.0}, "partly_crystallised": false, "strongest_bragg_peak_of_the_cations": 0.354, "mean_atom_of_the_channel_faces": {"bonds_to_insulator_anions": 2.0, "bonds_to_insulator_cations": 0.0, "bonds_along_the_face": 0.0, "share_with_under_four_bonds": 0.0}, "largest_force_left_ev_angstrom": 0.079, "quench_ps": 13.8, "structure_from_learned_potential": {"lattice_angstrom": [[10.88, 0.0, 0.0], [0.0, 10.88, 0.0], [0.0, 0.0, 30.465]], "sites_fractional": [["Si", 0.9756, 0.984, 0.4534], ["Si", 0.2818, 0.2751, 0.4478], ["Si", 0.0274, 0.5337, 0.4475], ["Si", 0.2421, 0.7349, 0.4498], ["Si", 0.5305, 0.0239, 0.446], ["Si", 0.7383, 0.2322, 0.4531], ["Si", 0.4832, 0.4834, 0.442], ["Si", 0.7617, 0.7798, 0.4467], ["Si", 0.1311, 0.381, 0.4049], ["Si", 0.3831, 0.1304, 0.4028], ["Si", 0.1293, 0.8832, 0.408], ["Si", 0.3729, 0.627, 0.4002], ["Si", 0.6336, 0.3725, 0.404], ["Si", 0.8773, 0.1271, 0.4055], ["Si", 0.6306, 0.8841, 0.3989], ["Si", 0.875, 0.6318, 0.4042], ["Si", 0.003, 0.2527, 0.3602], ["Si", 0.2521, 0.0032, 0.3598], ["Si", 0.0047, 0.7561, 0.3595], ["Si", 0.2495, 0.501, 0.3564], ["Si", 0.5056, 0.2535, 0.3572], ["Si", 0.7567, 0.0076, 0.3563], ["Si", 0.502, 0.7532, 0.3574], ["Si", 0.7533, 0.5027, 0.3589], ["Si", 0.125, 0.125, 0.3125], ["Si", 0.375, 0.375, 0.3125], ["Si", 0.125, 0.625, 0.3125], ["Si", 0.375, 0.875, 0.3125], ["Si", 0.625, 0.125, 0.3125], ["Si", 0.875, 0.375, 0.3125], ["Si", 0.625, 0.625, 0.3125], ["Si", 0.875, 0.875, 0.3125], ["Si", 0.0, 0.0, 0.2678], ["Si", 0.25, 0.25, 0.2678], ["Si", 0.0, 0.5, 0.2678], ["Si", 0.25, 0.75, 0.2678], ["Si", 0.5, 0.0, 0.2678], ["Si", 0.75, 0.25, 0.2678], ["Si", 0.5, 0.5, 0.2678], ["Si", 0.75, 0.75, 0.2678], ["Si", 0.125, 0.375, 0.2232], ["Si", 0.375, 0.125, 0.2232], ["Si", 0.125, 0.875, 0.2232], ["Si", 0.375, 0.625, 0.2232], ["Si", 0.625, 0.375, 0.2232], ["Si", 0.875, 0.125, 0.2232], ["Si", 0.625, 0.875, 0.2232], ["Si", 0.875, 0.625, 0.2232], ["Si", 0.0, 0.25, 0.1786], ["Si", 0.25, 0.0, 0.1786], ["Si", 0.0, 0.75, 0.1786], ["Si", 0.25, 0.5, 0.1786], ["Si", 0.5, 0.25, 0.1786], ["Si", 0.75, 0.0, 0.1786], ["Si", 0.5, 0.75, 0.1786], ["Si", 0.75, 0.5, 0.1786], ["Si", 0.125, 0.125, 0.1339], ["Si", 0.375, 0.375, 0.1339], ["Si", 0.125, 0.625, 0.1339], ["Si", 0.375, 0.875, 0.1339], ["Si", 0.625, 0.125, 0.1339], ["Si", 0.875, 0.375, 0.1339], ["Si", 0.625, 0.625, 0.1339], ["Si", 0.875, 0.875, 0.1339], ["Si", 0.9969, 0.0036, 0.0886], ["Si", 0.2552, 0.2463, 0.0898], ["Si", 0.0024, 0.499, 0.0874], ["Si", 0.2495, 0.7492, 0.0872], ["Si", 0.5015, 0.999, 0.0887], ["Si", 0.75, 0.2491, 0.0861], ["Si", 0.5013, 0.4956, 0.0878], ["Si", 0.7589, 0.743, 0.0907], ["Si", 0.1362, 0.3738, 0.0457], ["Si", 0.3761, 0.1219, 0.0423], ["Si", 0.123, 0.8806, 0.0439], ["Si", 0.3726, 0.6174, 0.0431], ["Si", 0.6235, 0.3702, 0.0392], ["Si", 0.8732, 0.1233, 0.0399], ["Si", 0.6354, 0.8704, 0.0494], ["Si", 0.8791, 0.6245, 0.041], ["Si", 0.0263, 0.2383, 0.0017], ["Si", 0.2239, 0.0245, 0.9972], ["Si", 0.9854, 0.7761, 0.9978], ["Si", 0.2739, 0.4708, 0.9948], ["Si", 0.4793, 0.2581, 0.9935], ["Si", 0.764, 0.9686, 0.9975], ["Si", 0.5211, 0.7343, 0.0072], ["Si", 0.7235, 0.5268, 0.9974], ["Sc", 0.7459, 0.441, 0.6122], ["Sc", 0.2155, 0.2063, 0.554], ["Hf", 0.4515, 0.6501, 0.8608], ["O", 0.8063, 0.4716, 0.6747], ["Sc", 0.4518, 0.2414, 0.6212], ["O", 0.8172, 0.7618, 0.8566], ["O", 0.0874, 0.4131, 0.6616], ["O", 0.6485, 0.0121, 0.6366], ["O", 0.9173, 0.6848, 0.7041], ["O", 0.9097, 0.3401, 0.7445], ["O", 0.7632, 0.4932, 0.9465], ["O", 0.1305, 0.2613, 0.7717], ["O", 0.6524, 0.5302, 0.8464], ["Sc", 0.7485, 0.4693, 0.7949], ["Sc", 0.7423, 0.6565, 0.6805], ["Hf", 0.5241, 0.6905, 0.7448], ["Sc", 0.134, 0.629, 0.9086], ["O", 0.3869, 0.3794, 0.4664], ["O", 0.8441, 0.2818, 0.5965], ["O", 0.0719, 0.2843, 0.8551], ["Sc", 0.2509, 0.0218, 0.6334], ["O", 0.8031, 0.2377, 0.9073], ["Sc", 0.9689, 0.5096, 0.7101], ["O", 0.9808, 0.8152, 0.7899], ["Sc", 0.6652, 0.1297, 0.9008], ["O", 0.1617, 0.0349, 0.7702], ["O", 0.3354, 0.3499, 0.5736], ["O", 0.6266, 0.1319, 0.4635], ["Sc", 0.4582, 0.3538, 0.797], ["O", 0.4902, 0.7506, 0.8089], ["O", 0.3473, 0.3709, 0.6603], ["O", 0.6956, 0.0046, 0.5481], ["O", 0.6209, 0.6345, 0.987], ["O", 0.4816, 0.9538, 0.4904], ["Sc", 0.9167, 0.1811, 0.8591], ["Sc", 0.2543, 0.7294, 0.567], ["Sc", 0.7533, 0.292, 0.7054], ["O", 0.8747, 0.8724, 0.4603], ["O", 0.5299, 0.5504, 0.4869], ["O", 0.8603, 0.3572, 0.8334], ["O", 0.8671, 0.9821, 0.6109], ["O", 0.3258, 0.6198, 0.6383], ["Sc", 0.742, 0.6191, 0.8932], ["O", 0.4101, 0.0932, 0.6701], ["O", 0.379, 0.3665, 0.9828], ["O", 0.2901, 0.9944, 0.8479], ["O", 0.4657, 0.821, 0.9695], ["O", 0.1381, 0.5883, 0.5763], ["Sc", 0.9855, 0.6486, 0.5454], ["O", 0.867, 0.5145, 0.5718], ["O", 0.229, 0.7308, 0.7416], ["O", 0.0848, 0.3247, 0.575], ["O", 0.0058, 0.0347, 0.5022], ["Sc", 0.7274, 0.0883, 0.7884], ["Sc", 0.4935, 0.4163, 0.7002], ["O", 0.8019, 0.2835, 0.4973], ["O", 0.6269, 0.3742, 0.7551], ["O", 0.1257, 0.5495, 0.8301], ["O", 0.896, 0.1816, 0.6781], ["O", 0.8701, 0.7929, 0.5571], ["O", 0.4559, 0.03, 0.7604], ["O", 0.224, 0.9379, 0.694], ["O", 0.0563, 0.0404, 0.8696], ["O", 0.6782, 0.7481, 0.4886], ["Sc", 0.5106, 0.6378, 0.6147], ["O", 0.3165, 0.7599, 0.4954], ["O", 0.9099, 0.1081, 0.7966], ["O", 0.7235, 0.8519, 0.6967], ["O", 0.3771, 0.2953, 0.7411], ["O", 0.7002, 0.1077, 0.7229], ["Sc", 0.7283, 0.1359, 0.5912], ["Sc", 0.9965, 0.9461, 0.5592], ["Sc", 0.0224, 0.2412, 0.6322], ["O", 0.417, 0.5416, 0.7486], ["O", 0.5382, 0.8277, 0.5692], ["Sc", 0.007, 0.1492, 0.7374], ["O", 0.873, 0.8707, 0.9819], ["Sc", 0.5578, 0.9895, 0.6956], ["O", 0.1546, 0.1794, 0.687], ["O", 0.3529, 0.0998, 0.583], ["O", 0.9786, 0.5007, 0.4966], ["O", 0.6013, 0.1756, 0.8291], ["Sc", 0.3009, 0.7694, 0.6776], ["O", 0.105, 0.0874, 0.597], ["O", 0.5314, 0.9848, 0.8805], ["O", 0.2839, 0.8515, 0.6163], ["O", 0.1343, 0.4854, 0.7458], ["O", 0.3858, 0.5005, 0.8305], ["O", 0.2186, 0.5192, 0.9492], ["O", 0.0666, 0.7319, 0.9568], ["Sc", 0.2521, 0.5849, 0.7807], ["O", 0.5739, 0.4733, 0.5905], ["O", 0.9509, 0.9604, 0.7204], ["Sc", 0.9754, 0.662, 0.8319], ["Sc", 0.5098, 0.021, 0.5511], ["O", 0.5679, 0.2002, 0.5722], ["Sc", 0.3039, 0.0944, 0.7272], ["O", 0.4677, 0.8184, 0.7013], ["Hf", 0.4468, 0.0639, 0.8245], ["O", 0.3529, 0.2184, 0.8256], ["Sc", 0.5046, 0.7422, 0.509], ["O", 0.5615, 0.5885, 0.6824], ["Hf", 0.0282, 0.396, 0.802], ["Sc", 0.824, 0.0046, 0.6753], ["O", 0.5936, 0.7275, 0.8937], ["Sc", 0.6623, 0.8608, 0.8519], ["O", 0.2266, 0.2113, 0.4909], ["Sc", 0.9245, 0.3654, 0.5393], ["O", 0.6088, 0.3084, 0.6612], ["O", 0.914, 0.5517, 0.7833], ["O", 0.2999, 0.725, 0.8866], ["O", 0.987, 0.3248, 0.9615], ["O", 0.6784, 0.0057, 0.9554], ["Sc", 0.4767, 0.9815, 0.9451], ["O", 0.129, 0.6395, 0.4619], ["O", 0.1216, 0.1295, 0.9851], ["Sc", 0.4629, 0.4507, 0.5395], ["O", 0.7828, 0.0185, 0.8638], ["Sc", 0.94, 0.9178, 0.8447], ["Sc", 0.8969, 0.3967, 0.9145], ["Sc", 0.2221, 0.4656, 0.6144], ["Hf", 0.726, 0.8566, 0.5877], ["Sc", 0.8298, 0.8054, 0.7496], ["O", 0.9423, 0.5649, 0.8902], ["O", 0.4136, 0.6203, 0.5562], ["O", 0.7006, 0.6533, 0.7529], ["Sc", 0.1751, 0.1458, 0.8271], ["O", 0.1017, 0.8077, 0.5463], ["O", 0.5151, 0.181, 0.9486], ["O", 0.0664, 0.7918, 0.8704], ["O", 0.2803, 0.9819, 0.9489], ["Sc", 0.2001, 0.9021, 0.8915], ["Sc", 0.2134, 0.3469, 0.7095], ["O", 0.6957, 0.6898, 0.6188], ["O", 0.7061, 0.9082, 0.7893], ["Sc", 0.1094, 0.8775, 0.7437]]}, "structure_after_r2scan": {"lattice_angstrom": [[10.88, 0.0, 0.0], [0.0, 10.88, 0.0], [0.0, 0.0, 30.465]], "sites_fractional": [["Si", 0.971, 0.9854, 0.454], ["Si", 0.2755, 0.2759, 0.4471], ["Si", 0.023, 0.5277, 0.4445], ["Si", 0.2305, 0.7324, 0.4478], ["Si", 0.5193, 0.0257, 0.4461], ["Si", 0.7296, 0.2306, 0.4507], ["Si", 0.4778, 0.4836, 0.4412], ["Si", 0.7532, 0.7825, 0.4519], ["Si", 0.1286, 0.3793, 0.4029], ["Si", 0.376, 0.1309, 0.4025], ["Si", 0.1222, 0.8838, 0.4081], ["Si", 0.3661, 0.6258, 0.3997], ["Si", 0.6277, 0.3732, 0.4033], ["Si", 0.873, 0.1264, 0.4056], ["Si", 0.6221, 0.8808, 0.4018], ["Si", 0.8656, 0.6317, 0.4067], ["Si", 0.9998, 0.2498, 0.3593], ["Si", 0.2484, 0.0011, 0.3594], ["Si", 0.9991, 0.7539, 0.3602], ["Si", 0.2478, 0.4987, 0.3551], ["Si", 0.5021, 0.2515, 0.3569], ["Si", 0.7527, 0.0024, 0.3574], ["Si", 0.4994, 0.7508, 0.3576], ["Si", 0.7507, 0.5021, 0.3588], ["Si", 0.125, 0.125, 0.3125], ["Si", 0.375, 0.375, 0.3125], ["Si", 0.125, 0.625, 0.3125], ["Si", 0.375, 0.875, 0.3125], ["Si", 0.625, 0.125, 0.3125], ["Si", 0.875, 0.375, 0.3125], ["Si", 0.625, 0.625, 0.3125], ["Si", 0.875, 0.875, 0.3125], ["Si", 0.0, 0.0, 0.2678], ["Si", 0.25, 0.25, 0.2678], ["Si", 0.0, 0.5, 0.2678], ["Si", 0.25, 0.75, 0.2678], ["Si", 0.5, 0.0, 0.2678], ["Si", 0.75, 0.25, 0.2678], ["Si", 0.5, 0.5, 0.2678], ["Si", 0.75, 0.75, 0.2678], ["Si", 0.125, 0.375, 0.2232], ["Si", 0.375, 0.125, 0.2232], ["Si", 0.125, 0.875, 0.2232], ["Si", 0.375, 0.625, 0.2232], ["Si", 0.625, 0.375, 0.2232], ["Si", 0.875, 0.125, 0.2232], ["Si", 0.625, 0.875, 0.2232], ["Si", 0.875, 0.625, 0.2232], ["Si", 0.0, 0.25, 0.1786], ["Si", 0.25, 0.0, 0.1786], ["Si", 0.0, 0.75, 0.1786], ["Si", 0.25, 0.5, 0.1786], ["Si", 0.5, 0.25, 0.1786], ["Si", 0.75, 0.0, 0.1786], ["Si", 0.5, 0.75, 0.1786], ["Si", 0.75, 0.5, 0.1786], ["Si", 0.125, 0.125, 0.1339], ["Si", 0.375, 0.375, 0.1339], ["Si", 0.125, 0.625, 0.1339], ["Si", 0.375, 0.875, 0.1339], ["Si", 0.625, 0.125, 0.1339], ["Si", 0.875, 0.375, 0.1339], ["Si", 0.625, 0.625, 0.1339], ["Si", 0.875, 0.875, 0.1339], ["Si", 0.9964, 0.0026, 0.0888], ["Si", 0.2542, 0.2461, 0.0902], ["Si", 0.0014, 0.4997, 0.0874], ["Si", 0.2503, 0.7484, 0.0871], ["Si", 0.5029, 0.9975, 0.0886], ["Si", 0.7491, 0.2488, 0.0863], ["Si", 0.4991, 0.497, 0.0877], ["Si", 0.7597, 0.7422, 0.0899], ["Si", 0.1317, 0.3705, 0.0464], ["Si", 0.3751, 0.1201, 0.0427], ["Si", 0.1216, 0.8784, 0.0442], ["Si", 0.3701, 0.6162, 0.0415], ["Si", 0.6213, 0.3713, 0.0397], ["Si", 0.8702, 0.1201, 0.0402], ["Si", 0.634, 0.8672, 0.0483], ["Si", 0.8802, 0.624, 0.0389], ["Si", 0.0231, 0.2335, 0.0028], ["Si", 0.2199, 0.0227, 0.9984], ["Si", 0.9883, 0.7774, 0.9957], ["Si", 0.2662, 0.4666, 0.996], ["Si", 0.4745, 0.2617, 0.9953], ["Si", 0.7642, 0.9657, 0.997], ["Si", 0.5211, 0.7309, 0.0055], ["Si", 0.722, 0.5244, 0.9971], ["Sc", 0.7388, 0.4488, 0.6066], ["Sc", 0.2, 0.2022, 0.5538], ["Hf", 0.4452, 0.6273, 0.855], ["O", 0.7882, 0.4754, 0.67], ["Sc", 0.4346, 0.2352, 0.6231], ["O", 0.8039, 0.7604, 0.8644], ["O", 0.0655, 0.4133, 0.6603], ["O", 0.6237, 0.0411, 0.6406], ["O", 0.8925, 0.6876, 0.7042], ["O", 0.8875, 0.3475, 0.7391], ["O", 0.7598, 0.4854, 0.9465], ["O", 0.1004, 0.2596, 0.7719], ["O", 0.6284, 0.5302, 0.847], ["Sc", 0.722, 0.4778, 0.7922], ["Sc", 0.7244, 0.6594, 0.6766], ["Hf", 0.5025, 0.6965, 0.7394], ["Sc", 0.1212, 0.6116, 0.9076], ["O", 0.3819, 0.3794, 0.4657], ["O", 0.8259, 0.2804, 0.5939], ["O", 0.0375, 0.2952, 0.8555], ["Sc", 0.2207, 0.0256, 0.6373], ["O", 0.7829, 0.2443, 0.904], ["Sc", 0.9475, 0.5091, 0.7073], ["O", 0.9476, 0.8225, 0.7937], ["Sc", 0.6477, 0.1331, 0.9035], ["O", 0.1309, 0.0361, 0.7725], ["O", 0.3214, 0.3445, 0.5736], ["O", 0.6191, 0.1308, 0.4621], ["Sc", 0.4446, 0.3255, 0.7973], ["O", 0.442, 0.7291, 0.8027], ["O", 0.3232, 0.3714, 0.66], ["O", 0.6671, 0.9985, 0.5468], ["O", 0.6222, 0.6341, 0.983], ["O", 0.4635, 0.9608, 0.4904], ["Sc", 0.8806, 0.1857, 0.852], ["Sc", 0.245, 0.7261, 0.5708], ["Sc", 0.7244, 0.2874, 0.7036], ["O", 0.8669, 0.8768, 0.4611], ["O", 0.5277, 0.5496, 0.4862], ["O", 0.8308, 0.361, 0.8269], ["O", 0.8346, 0.9564, 0.6062], ["O", 0.3103, 0.6272, 0.6338], ["Sc", 0.7224, 0.6148, 0.8963], ["O", 0.3805, 0.0969, 0.6726], ["O", 0.3745, 0.3674, 0.9814], ["O", 0.2614, 0.9802, 0.8513], ["O", 0.4638, 0.8162, 0.9674], ["O", 0.128, 0.584, 0.5746], ["Sc", 0.9916, 0.64, 0.5371], ["O", 0.8605, 0.514, 0.5654], ["O", 0.1864, 0.7289, 0.7403], ["O", 0.0724, 0.3226, 0.5758], ["O", 0.0016, 0.0331, 0.5035], ["Sc", 0.6896, 0.0784, 0.7875], ["Sc", 0.4676, 0.4212, 0.6999], ["O", 0.7902, 0.2798, 0.4959], ["O", 0.6005, 0.376, 0.7536], ["O", 0.1091, 0.5502, 0.829], ["O", 0.8649, 0.1727, 0.6752], ["O", 0.8786, 0.7823, 0.5485], ["O", 0.4273, 0.0253, 0.763], ["O", 0.1994, 0.9405, 0.6978], ["O", 0.0178, 0.0583, 0.8659], ["O", 0.6762, 0.764, 0.4989], ["Sc", 0.496, 0.6378, 0.6119], ["O", 0.3084, 0.7593, 0.4922], ["O", 0.8657, 0.1222, 0.7895], ["O", 0.6901, 0.8486, 0.6982], ["O", 0.3518, 0.2948, 0.7414], ["O", 0.6679, 0.1083, 0.7239], ["Sc", 0.7079, 0.1287, 0.5897], ["Sc", 0.9936, 0.936, 0.5595], ["Sc", 0.9975, 0.241, 0.6318], ["O", 0.3815, 0.5609, 0.7369], ["O", 0.5091, 0.8172, 0.568], ["Sc", 0.9743, 0.1487, 0.7358], ["O", 0.8743, 0.871, 0.9792], ["Sc", 0.5297, 0.9969, 0.6954], ["O", 0.1259, 0.1783, 0.6864], ["O", 0.329, 0.0938, 0.5856], ["O", 0.9808, 0.4814, 0.493], ["O", 0.5674, 0.1743, 0.8275], ["Sc", 0.2693, 0.7677, 0.6787], ["O", 0.0778, 0.0866, 0.5982], ["O", 0.5117, 0.986, 0.8843], ["O", 0.237, 0.8533, 0.6197], ["O", 0.1118, 0.4839, 0.7448], ["O", 0.3752, 0.4816, 0.8227], ["O", 0.1988, 0.5075, 0.9511], ["O", 0.0733, 0.7395, 0.9539], ["Sc", 0.2342, 0.5868, 0.778], ["O", 0.5632, 0.4739, 0.5877], ["O", 0.9211, 0.9565, 0.7194], ["Sc", 0.9596, 0.6627, 0.8329], ["Sc", 0.4837, 0.0145, 0.5525], ["O", 0.5454, 0.1952, 0.5718], ["Sc", 0.2763, 0.092, 0.731], ["O", 0.4365, 0.8245, 0.6986], ["Hf", 0.4169, 0.0491, 0.828], ["O", 0.3243, 0.2031, 0.8264], ["Sc", 0.4839, 0.7323, 0.5077], ["O", 0.5462, 0.5932, 0.6785], ["Hf", 0.0029, 0.4006, 0.8002], ["Sc", 0.795, 0.9915, 0.6711], ["O", 0.5735, 0.7228, 0.8904], ["Sc", 0.6508, 0.8649, 0.8579], ["O", 0.2195, 0.2153, 0.4909], ["Sc", 0.9136, 0.3578, 0.5367], ["O", 0.5793, 0.3107, 0.6623], ["O", 0.8919, 0.5597, 0.7837], ["O", 0.292, 0.6967, 0.8861], ["O", 0.9782, 0.3172, 0.9624], ["O", 0.6762, 0.0042, 0.9551], ["Sc", 0.4695, 0.9844, 0.9508], ["O", 0.117, 0.6384, 0.4629], ["O", 0.1206, 0.1285, 0.9846], ["Sc", 0.4497, 0.4418, 0.5384], ["O", 0.7613, 0.0215, 0.8626], ["Sc", 0.9276, 0.9119, 0.8526], ["Sc", 0.8961, 0.3879, 0.9139], ["Sc", 0.2035, 0.4579, 0.6126], ["Hf", 0.7169, 0.831, 0.5681], ["Sc", 0.8013, 0.8001, 0.751], ["O", 0.9329, 0.5602, 0.8903], ["O", 0.3961, 0.6106, 0.5532], ["O", 0.6767, 0.6474, 0.7521], ["Sc", 0.1451, 0.1465, 0.8292], ["O", 0.1029, 0.8035, 0.5425], ["O", 0.5121, 0.1849, 0.9503], ["O", 0.0619, 0.7891, 0.8705], ["O", 0.2759, 0.9742, 0.9507], ["Sc", 0.2114, 0.8649, 0.897], ["Sc", 0.1889, 0.3446, 0.7092], ["O", 0.6861, 0.6907, 0.6131], ["O", 0.6679, 0.8955, 0.7927], ["Sc", 0.0771, 0.8795, 0.7454]]}, "definitions": "The barrier for holes is the channel's valence edge less the insulator's, and that for electrons is the insulator's conduction edge less the channel's. By our own rule, the glass's valence edge passes over one filled level for every 20 anions, which in oxides usually puts it 0.2 to 0.7 eV under the highest, and with nitrogen can put it further. Its conduction edge passes over up to as many empty levels that are spread over fewer than ten atoms.", "run_times": ["r²SCAN and HSE06 on the channel's crystal in our DFT code (8 atoms): 26 s on 16 vCPUs (Intel Xeon).", "melt, quench and vibrations of the glass with PET-MAD, 6 runs (102 atoms): 848 to 882 s each on 4 vCPUs (Intel Xeon).", "r²SCAN relaxation of the glass in our DFT code, 6 runs (102 atoms): 96 to 300 s each on 16 vCPUs (AMD EPYC, Intel Xeon).", "levels of the glass in our DFT code, once with HSE06 and twice with dielectric-dependent PBE0, 6 runs (102 atoms): 408 to 604 s each on 16 vCPUs (AMD EPYC, Intel Xeon).", "melt and quench of the insulator on the channel with PET-MAD, 10 runs (224 atoms): 501 to 1,150 s each on 16 vCPUs (AMD EPYC, Intel Xeon).", "r²SCAN relaxation of the stack in our DFT code, 10 runs (224 atoms): 119 to 291 s each on 16 vCPUs (AMD EPYC, Intel Xeon)."]}